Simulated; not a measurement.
{"formula": "BaRh4Ge6", "space_group": "I-42m", "property": "Bader charges", "method": {"name": "r²SCAN, with Bader's analysis of the density", "program": "our DFT code", "known_error": "In our tests on over 100 crystals, our DFT code's and VASP's mean charges of an element differed by 0.01 e in the median, and by about 0.3 e at most, in perchlorates, where our DFT code's match a calculation with all the electrons."}, "notes": ["Sites are numbered by element in the order of the structure's list, and are given only where an element's atoms differ by 0.05 e or more.", "A Bader charge is not an oxidation state: in a salt it's usually smaller, and in an alloy it also counts how the atoms share the space.", "Our own script averages the atoms' charges, and gives any maximum of the density on a bond between two like atoms of a non-metal or metalloid to those atoms.", "Electrons between the atoms, as in an electride, count as an atom's unless the density has a maximum there."], "structure": {"cell": {"a": 6.717, "c": 8.968}, "sites": [["Ba", "2a", 0, 0, 0], ["Rh", "8i", 0.1711, 0.1711, 0.4074], ["Ge", "4c", 0, 0.5, 0], ["Ge", "8i", 0.1791, 0.1791, 0.6901]], "relaxed_in": "r²SCAN", "starting_structure": "a calculated one from the Open Quantum Materials Database"}, "values": {"mean_charges_e": {"Ba": 1.21, "Rh": -0.58, "Ge": 0.19}, "charges_of_unlike_sites_e": {"Ge1": 0.12, "Ge2": 0.22}, "mean_basin_volumes_Å3": {"Ba": 22.3, "Rh": 18.1, "Ge": 17.9}}, "ground_state": {"method": "r²SCAN", "program": "our DFT code", "energy_above_hull_meV_per_atom": 76, "magnetic_order": "none"}, "run_times": {"this_property": ["Our DFT code, r²SCAN single point with Bader charges (11 atoms, 432 k-points): 56 s on 4 vCPUs (Intel Xeon)."]}}